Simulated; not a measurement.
{"formula": "Rb2TlTaSe4", "space_group": "I-42m", "property": "Bader charges", "method": {"name": "r²SCAN+rVV10, with Bader's analysis of the density", "program": "our DFT code", "known_error": "In our tests on over 100 crystals, our DFT code's and VASP's mean charges of an element differed by 0.01 e in the median, and by about 0.3 e at most, in perchlorates, where our DFT code's match a calculation with all the electrons."}, "notes": ["A Bader charge is not an oxidation state: in a salt it's usually smaller, and in an alloy it also counts how the atoms share the space.", "Our own script averages the atoms' charges, and gives any maximum of the density on a bond between two like atoms of a non-metal or metalloid to those atoms.", "The values leave out spin–orbit coupling.", "The remaining notes are on the crystal's structure and ground state.", "The gap in r²SCAN+rVV10 is typically 20 to 30% too narrow, by our tests."], "values": {"mean_charges_e": {"Rb": 0.81, "Tl": 0.52, "Ta": 1.82, "Se": -0.99}, "mean_basin_volumes_Å3": {"Rb": 28.3, "Tl": 33.3, "Ta": 16.3, "Se": 39.8}}, "structure": {"cell": {"a": 8.209, "c": 7.876}, "sites": [["Rb", "4c", 0, 0.5, 0], ["Tl", "2a", 0, 0, 0], ["Ta", "2b", 0, 0, 0.5], ["Se", "8i", 0.1653, 0.1653, 0.3156]], "relaxed_in": "r²SCAN+rVV10", "starting_structure": "a calculated one from the Open Quantum Materials Database"}, "ground_state": {"method": "r²SCAN+rVV10", "program": "our DFT code", "energy_above_hull_meV_per_atom": 22, "magnetic_order": "none"}, "run_times": {"this_property": ["Our DFT code, r²SCAN+rVV10 single point with Bader charges (8 atoms, 192 k-points): 44 s on 4 vCPUs (Intel Xeon)."]}}